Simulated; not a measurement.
{"formula": "SrZnSn(PO4)2", "space_group": "P-1", "property": "refractive index and optical absorption", "method": {"name": "r²SCAN by independent particles, moved to HSE06's gap, without excitons, local fields, phonons or spin–orbit coupling", "program": "dft", "known_error": "In our tests on 54 crystals with direct gaps over 1.2 eV, it missed the refractive index measured below the gap by 3% on average, while Abbe numbers were about a quarter too high, and absorption near the edge was often only half the measured."}, "notes": ["Coordinates of k are in the reciprocal axes of the conventional cell.", "The remaining notes are on the crystal's structure and ground state.", "The gap in r²SCAN is typically 20 to 30% too narrow, by our tests."], "caution": "The crystal's structure or ground state is in some doubt; see the notes after the results.", "values": {"refractive_index_at_long_wavelengths": 1.76, "electronic_permittivity": 3.11, "refractive_index_at_589_nm": 1.8, "refractive_index_at_589_nm_by_polarisation": {"at 33° from b": 1.77, "at 14° from c": 1.79, "at 32° from a": 1.83}, "birefringence_at_long_wavelengths": 0.045, "birefringence_at_589_nm": 0.055, "abbe_number": 30, "onset_of_direct_absorption_at_1_per_μm_eV": 4.53, "onset_above_band_gap_eV": 0.01, "onset_of_direct_absorption_at_10_per_μm_eV": 4.54, "direct_absorption_at_589_nm_per_μm": 0, "efficiency_of_an_ideal_solar_cell_0.5_μm_thick_by_direct_absorption_percent": 0.0}, "structure": {"cell": {"a": 5.344, "b": 8.291, "c": 10.247, "alpha": 119.62, "beta": 107.89, "gamma": 86.65}, "sites": [["Sr", "2i", 0.1144, 0.2467, 0.5088], ["Zn", "2i", 0.3986, 0.1935, 0.8894], ["Sn", "2i", -0.0085, 0.7239, 0.8855], ["P", "2i", 0.1808, 0.7267, 0.245], ["P", "2i", 0.451, 0.7588, 0.7365], ["O", "2i", 0.0514, 0.2962, 0.9014], ["O", "2i", 0.1332, 0.5615, 0.2698], ["O", "2i", 0.1703, 0.902, 0.3937], ["O", "2i", 0.3065, 0.2492, 0.317], ["O", "2i", 0.3044, 0.9285, 0.7501], ["O", "2i", 0.244, 0.5912, 0.633], ["O", "2i", 0.4473, 0.7145, 0.2126], ["O", "2i", 0.5942, 0.7774, 0.9041]], "relaxed_in": "r²SCAN", "starting_structure": "a calculated one from the Materials Project"}, "ground_state": {"method": "r²SCAN", "program": "dft", "energy_above_hull_meV_per_atom": 38, "magnetic_order": "none"}, "notes_on_the_results": {"notes": ["Every transition is moved up by 0.68 eV, which makes the least direct gap 4.53 eV, as in HSE06. That is also its band gap, to within 0.02 eV.", "The transition across r²SCAN's least direct gap, at the zone-boundary point k = (0.5, 0.5, −0.5), is allowed: its Kane energy 2|p|²/m is 1.94 eV, as a mean over polarisations.", "Some polarisation reaches 1 per μm at 4.53 eV, and at 5.08 eV all of them do, a spread of 0.55 eV. The first polarisation lies at 39° from a and the last at 48° from c, 85° apart.", "Up to 12 eV, the mean ε₂, smoothed by 0.1 eV, has 5 peaks, of which the lowest in energy and the most prominent are 1.5 at 4.6 eV, 1.8 at 6.0 eV, 2.1 at 6.9 eV and 2.6 at 10.4 eV.", "The onsets share the error of HSE06's gap. In our tests on crystals other than halides to which it gave 4 to 6 eV, HSE06 missed 14 measured band gaps by 0.4 eV on average, nearly always too narrow, and 28 edges of absorption by as much, either way.", "The remaining notes are on the crystal's structure and ground state.", "The crystal's relaxation moved far from the starting structure."]}, "run_times": {"this_property": ["HSE06 single point with band energies (26 atoms, 16 k-points, bands at 5 k-points): 27 s on 16 vCPUs (AMD EPYC).", "r²SCAN single point with independent-particle optics (26 atoms, 54 k-points, 184 bands, k·p interpolation between the k-points): 34 s on 16 vCPUs (AMD EPYC).", "r²SCAN single point with independent-particle optics (26 atoms, 54 k-points, 1 k-point for the optics, 56 empty bands): 23 s on 16 vCPUs (Intel Xeon).", "Together these used 22 vCPU-minutes."]}}